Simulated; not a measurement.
{"formula": "Ca5PtGa2", "space_group": "I4/mcm", "property": "electric field gradients and quadrupole couplings", "method": {"name": "r²SCAN", "program": "dft", "known_error": "These runs use's own PAW data, which differ from the ground state's."}, "notes": ["The gradients are for atoms at rest. Vzz is the tensor's principal value of largest size. A coupling is the size of eQVzz/h, for the isotope's tabulated quadrupole moment Q (Stone, IAEA, INDC(NDS)-0833, 2021). A site's number counts its element's sites in the structure's order.", "Spin–orbit coupling is left out, which can move the gradients at and beside Pt. In our tests it moved some heavy elements' by next to nothing, and Bi's in Bi₂Se₃ by over half.", "We haven't compared a gradient at Pt with measurement, so the known error doesn't cover it."], "caution": "Some of these results are doubtful; see the notes after them.", "values": {"sites": {"Ca1": {"Vzz_1e21_V_per_m2": 1.95, "asymmetry": 0.0, "isotope": "43Ca", "quadrupole_coupling_size_MHz": 1.93, "highest_NQR_line_MHz": 0.413}, "Ca2": {"Vzz_1e21_V_per_m2": 0.76, "asymmetry": 0.46, "isotope": "43Ca", "quadrupole_coupling_size_MHz": 0.747, "highest_NQR_line_MHz": 0.157}, "Pt": {"Vzz_1e21_V_per_m2": -9.9, "asymmetry": 0.0, "Vzz_axis": "along c"}, "Ga": {"Vzz_1e21_V_per_m2": 6.04, "asymmetry": 0.27, "isotope": "69Ga", "quadrupole_coupling_size_MHz": 25.0, "highest_NQR_line_MHz": 12.6}}}, "structure": {"cell": {"a": 7.512, "c": 15.486}, "sites": [["Ca", "4c", 0, 0, 0], ["Ca", "16l", 0.1774, 0.6774, 0.1508], ["Pt", "4a", 0, 0, 0.25], ["Ga", "8h", 0.3847, 0.8847, 0]], "relaxed_in": "r²SCAN", "starting_structure": "a calculated one from the Alexandria database"}, "ground_state": {"method": "r²SCAN", "program": "dft", "energy_above_hull_meV_per_atom": 78, "magnetic_order": "none"}, "notes_on_the_results": {"notes": ["By Löwdin's projections in the DFT code, Pt's d orbitals hold 9.24 electrons, and dxy + dx²−y² − (dxz + dyz)/2 − dz² is −0.02, with z along the axis of Vzz. These counts move charge from anions to cations, so they compare only between sites with like neighbours, and to about 0.03 electron. A positive imbalance makes Vzz more positive, but uneven p orbitals, which aren't counted, often outweigh it.", "The gradient at Pt is what is left of large parts that cancel.", "At Ca1, Ca2 and Ga, a coarser mesh of k-points may change the gradient by up to a quarter, or by 0.04 × 10²¹ V/m² where it is small."]}, "run_times": {"this_property": ["r²SCAN single point with electric field gradients (16 atoms, 432 k-points): 61 s on 4 vCPUs (Intel Xeon).", "r²SCAN single point with electric field gradients on a coarser k-mesh as a check (16 atoms, 200 k-points): 22 s on 4 vCPUs (Intel Xeon).", "r²SCAN single point (16 atoms, 200 k-points): 39 s on 4 vCPUs (Intel Xeon).", "Together these used 8.1 vCPU-minutes."]}}